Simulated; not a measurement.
{"formula": "YPS4", "space_group": "I4_1/acd", "property": "point defect", "of": {"defect": "interstitial S"}, "method": {"name": "HSE06 supercell at one k-point, with the atoms held where r²SCAN left them after a search in PBEsol, and corrected for its size", "program": "VASP 6.6.1, with our DFT code for the band gap and the permittivities, and pydefect 0.10.1 for the correction"}, "notes": ["Charges from +2 to −2 were calculated, in a supercell of 48 atoms whose images lie 10.7 Å apart. There, at one mean-value k-point, away from Γ, VASP relaxed 16 defect structures with PBEsol, and then, with r²SCAN, the best at each charge that the defect held. A relaxation stops, often at its first step in the second functional, once it is predicted to gain under 4 meV more in the first or 8 meV in the second, and that gain is counted. One that runs out of steps may have up to 50 meV left. The size correction (after Kumagai and Oba) uses a static permittivity of 10.3 to 11.8 by axis.", "VASP then ran HSE06 on six of the defect's structures and on the perfect cell, with the atoms held. Those are the states that were stable in r²SCAN or might become so, and the hybrid hasn't tested any other charge. The valence-band top is the perfect cell's highest level, moved by r²SCAN's step from its k-point to the true top, and the gap of 3.2 eV is HSE06's by our DFT code.", "Only its likeliest places were calculated, so a lower one may have been missed. Only the nearest neighbours are listed, so longer bonds may be left out.", "The remaining notes are on the crystal's structure and ground state.", "The gap in r²SCAN is typically 20 to 30% too narrow, by our tests."], "caution": "Some of these results are doubtful; see the notes after them.", "values": {"host_band_gap_eV": 3.21, "stable_charges": [2, 0, -2], "transition_levels": [{"charges": "+2/0", "above_valence_band_eV": 0.89, "below_conduction_band_eV": 2.32}, {"charges": "0/-2", "above_valence_band_eV": 2.54, "below_conduction_band_eV": 0.67}]}, "structure": {"origin_choice": 2, "cell": {"a": 10.74, "c": 19.095}, "sites": [["Y", "8a", 0, 0.25, 0.375], ["Y", "8b", 0, 0.25, 0.125], ["P", "16e", 0.0377, 0, 0.25], ["S", "32g", 0.0661, 0.0043, 0.8391], ["S", "32g", 0.0882, 0.1133, 0.0034]], "relaxed_in": "r²SCAN", "starting_structure": "a measured one from the Crystallography Open Database"}, "ground_state": {"method": "r²SCAN", "program": "our DFT code", "energy_above_hull_meV_per_atom": 0, "magnetic_order": "none"}, "notes_on_the_results": {"notes": ["As the Fermi level rises through the gap, the defect's charge goes from +2 to 0, then −2. (+2/0) lies 0.89 eV above the valence-band top and 2.32 eV below the conduction-band bottom. It takes more than one electron at once (negative U), and there the charge +1 lies 0.21 eV higher. (0/−2) lies 2.54 eV above the valence-band top and 0.67 eV below the conduction-band bottom. It takes more than one electron at once (negative U), and there the charge −1 lies 0.39 eV higher.", "Counting from the valence-band top, the study from r²SCAN's energies, in the same gap, has (+2/0) at 0.88 eV; (0/−2) at 2.50 eV.", "At a charge of −2, it has 1 P at 2.19 Å and 2 Y at 2.66 to 2.79 Å, and one S atom has moved 0.9 Å away from it. At a charge of 0, it has 1 S at 2.07 Å. At a charge of +2, it has 2 S at 2.07 Å.", "HSE06 often makes so wide a gap too narrow, by a few tenths of an eV or, in the widest, by over 2 eV, so levels may lie further from one edge or both than is given, and one just inside the true gap may be missed.", "The remaining notes are on the crystal's structure and ground state.", "Only estimates put some other structures of this formula higher, so one may still be lower. They rest on stored DFT results in our DFT code's r²SCAN+rVV10, shifted by a fit to the scale of our DFT code's r²SCAN. Only the shift depends on structures that a learned potential relaxed."], "on_the_method": {"known_error": "This sort of defect wasn't checked systematically, but donors' levels deeper than 0.1 eV were 0.3 eV from measured ones on average, and anion vacancies' 0.5 eV."}}, "run_times": {"this_property": ["Our DFT code, r²SCAN single point (48 atoms, 16 k-points): 24 s on 4 vCPUs (Intel Xeon).", "Our DFT code, HSE06 single point with band energies (48 atoms, 2×2×2 k-mesh, bands at 2 k-points): 3.5 min on 32 vCPUs (Intel Xeon).", "Our DFT code, r²SCAN single point with band energies (48 atoms, 16 k-points, bands at 4 k-points): 15 s on 16 vCPUs (Intel Xeon).", "Our DFT code, r²SCAN DFPT Γ-point phonons, permittivity and Born charges with their ground state (48 atoms, 16 k-points, further k-points of its own for the field's response): 2.5 min on 16 vCPUs (AMD EPYC).", "pydefect, finite-size charge corrections, 27 runs: 2 to 4 s each on 4 vCPUs (AMD EPYC), summing to 73 s.", "Its runs, timed or not, include those on the perfect crystal, and the semilocal search for the defect's structures."]}}